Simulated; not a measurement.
{"formula": "La2O2(O2)", "space_group": "Amm2", "property": "Pockels effect", "method": {"name": "r²SCAN perturbation theory for χ⁽²⁾, the Raman tensors, the Born charges and the vibrations at Γ, in a clamped cell at 0 K and at low optical frequency", "program": "The DFT code, with our own scripts for combining those by Veithen, Gonze and Ghosez's formula", "known_error": "In our tests on ten bulk crystals with gaps over 1.5 eV in r²SCAN, a main entry was typically 16% from the measured one and 0.6 to 1.3 times it, but three or four times off against films of AlN and GaN, and other entries were rougher."}, "notes": ["r is in Voigt's notation, with x, y and z along a, b and c. Symmetry gives the entries that aren't listed, and all change sign in the inverted crystal.", "Each largest value is over all polarisations of the light and directions of the field. The field's sense, which isn't given, is the one that makes r positive, and its parts' signs follow that.", "A field E changes the refractive index n by −n³rE/2.", "The remaining notes are on the crystal's structure and ground state.", "The gap in r²SCAN is typically 20 to 30% too narrow, by our tests."], "values": {"largest_r_pm_per_V": 2.96, "largest_n3r_pm_per_V": 26.4, "largest_n3r_over_the_permittivity_along_the_field_pm_per_V": 1.93, "of_the_largest_r": {"light_polarised": "along a", "field": "along c", "electrons_part_pm_per_V": 0.56, "ions_part_pm_per_V": 2.41, "clamped_permittivity_along_the_field": 13.6, "vibrations_that_give_most": [{"frequency_cm-1": 198, "part_pm_per_V": 2.29, "kinetic_energy": "65% on O and 35% on La"}, {"frequency_cm-1": 224, "part_pm_per_V": -0.47, "kinetic_energy": "79% on La and 21% on O"}, {"frequency_cm-1": 312, "part_pm_per_V": 0.4, "kinetic_energy": "100% on O"}]}, "r_pm_per_V": {"r13": 2.96, "r42": -1.44, "r33": 1.37, "r51": 1.2, "r23": 0.28}, "electrons_parts_pm_per_V": {"r13": 0.56, "r42": -0.7, "r33": -0.27, "r51": 0.63, "r23": -0.64}, "ions_parts_pm_per_V": {"r13": 2.41, "r42": -0.74, "r33": 1.64, "r51": 0.57, "r23": 0.92}, "refractive_indices_for_light_polarised": {"along a": 2.072, "along b": 2.042, "along c": 1.95}}, "structure": {"cell": {"a": 4.305, "b": 3.748, "c": 11.523}, "sites": [["La", "2a", 0, 0, 0], ["La", "2b", 0.5, 0, 0.2851], ["O", "2a", 0, 0, 0.3729], ["O", "2b", 0.5, 0, 0.9111], ["O", "4c", 0.1735, 0, 0.6491]], "relaxed_in": "r²SCAN", "starting_structure": "a calculated one from the Alexandria database"}, "ground_state": {"method": "r²SCAN", "program": "dft", "energy_above_hull_meV_per_atom": 69, "magnetic_order": "none"}, "notes_on_the_results": {"notes": ["The electrons' response keeps r²SCAN's own gap, which is about 3.1 eV on its k-mesh, though a mesh can miss the band edges. The cell is clamped, as above its acoustic resonances, so the part that a piezoelectric strain adds is left out.", "The product n³r is largest for about the same light and field as r.", "The ratio of n³r to the clamped permittivity along the field is largest for about the same light and field as r.", "The remaining notes are on the crystal's structure and ground state.", "The crystal lies 69 meV per atom above another structure of this formula, one built by analogy with a form of NdO₂, in space group C2/m."]}, "run_times": {"this_property": ["r²SCAN DFPT Raman tensors and χ⁽²⁾ with their ground state (6 atoms, 36 k-points, 144-point k-mesh for the density and further k-points of its own for the field's response): 81 s on 16 vCPUs (Intel Xeon).", "r²SCAN DFPT Γ-point phonons, permittivity and Born charges with their ground state (6 atoms, 120 k-points, further k-points of its own for the field's response): 12 s on 16 vCPUs (Intel Xeon).", "Together these used 25 vCPU-minutes."]}}